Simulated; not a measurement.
{"formula": "Cs2(N3)Br", "space_group": "P4/mbm", "property": "Seebeck coefficient against doping and temperature", "of": {"carriers": "holes"}, "method": {"name": "Boltzmann equation at a constant relaxation time, on HSE06's bands with spin–orbit coupling", "program": "The DFT code and BoltzTraP2 26.3.1", "known_error": "In our only tests with gaps over 1 eV in r²SCAN, on three oxides and TiCoSb, whose gaps reach 2.2 eV, it fell short of all 14 measured coefficients, typically by a third. Our tests had bands that were fitted to HSE06's levels at fewer k-points. Our checks add no k-points between the lines that a note describes, so a value can occasionally be off by several times what they show, above all where many bands cross near an edge, as in a supercell."}, "notes": ["Each mass is that of one parabolic band with as many holes and the same conductivity or Seebeck coefficient.", "While one sign of carrier conducts, the coefficient depends on how the relaxation time changes with energy, and not on its length. The second set of values has scattering in proportion to the density of states, which in doped crystals missed measurements by more, nearly always falling short, and sometimes had the wrong sign.", "The highest power factor is sought among the dopings of 10¹⁷ to 10²¹ per cm³ that give the coefficient the carriers' own sign, and leave the Fermi level within 0.5 eV of the gap.", "Doping only moves the Fermi level in the static crystal's bands, which is crude at 10²¹ per cm³. Phonon drag and polarons are left out, and whether the crystal can be so doped or so heated isn't calculated.", "The remaining notes are on the crystal's structure and ground state.", "r²SCAN makes azides too stable beside N₂. So an azide can seem stable though the real one would release energy by giving off N₂.", "The gap in r²SCAN+rVV10 is typically 20 to 30% too narrow, by our tests."], "caution": "Some of these results are doubtful; see the notes after them.", "structure": {"cell": {"a": 6.266, "c": 8.15}, "sites": [["Cs", "4e", 0, 0, 0.2462], ["N", "2c", 0, 0.5, 0.5], ["N", "4h", 0.1329, 0.6329, 0.5], ["Br", "2d", 0, 0.5, 0]], "relaxed_in": "r²SCAN+rVV10", "starting_structure": "a calculated one from the Materials Cloud three-dimensional crystals database, as copied in the data set Massive Atomic Diversity"}, "values": {"net_doping_per_cm3": [1e+18, 1e+19, 1e+20, 1e+21], "seebeck_coefficient_microvolt_per_K": {"300 K": [664, 466, 267, 80], "600 K": [727, 528, 330, 138], "900 K": [769, 570, 372, 178]}, "seebeck_coefficient_with_scattering_by_density_of_states_microvolt_per_K": {"300 K": [656, 457, 258, 62], "600 K": [702, 503, 304, 102], "900 K": [736, 537, 339, 139]}, "seebeck_coefficient_by_axis_microvolt_per_K": {"a": {"300 K": [664, 466, 267, 80], "600 K": [726, 528, 330, 138], "900 K": [768, 570, 372, 177]}, "c": {"300 K": [707, 508, 310, 141], "600 K": [840, 642, 445, 259], "900 K": [887, 688, 490, 292]}}, "conductivity_over_relaxation_time_1e18_per_ohm_m_s": {"300 K": [0.0076, 0.076, 0.76, 6.9], "600 K": [0.0064, 0.064, 0.63, 5.6], "900 K": [0.0047, 0.047, 0.46, 4.0]}, "conductivity_over_relaxation_time_by_axis_1e18_per_ohm_m_s": {"a": {"300 K": [0.011, 0.11, 1.1, 10], "600 K": [0.0096, 0.096, 0.95, 8.3], "900 K": [0.007, 0.07, 0.69, 6.0]}, "c": {"300 K": [4.9e-05, 0.00049, 0.0051, 0.065], "600 K": [7.6e-05, 0.00076, 0.0078, 0.094], "900 K": [9.8e-05, 0.00098, 0.0099, 0.11]}}, "fermi_level_below_the_valence_band_top_eV": {"300 K": [-0.15, -0.09, -0.03, 0.08], "600 K": [-0.34, -0.22, -0.1, 0.05], "900 K": [-0.56, -0.38, -0.2, 0.0]}, "conductivity_mass_in_electron_masses": {"300 K": [3.7, 3.7, 3.7, 4.1], "600 K": [4.4, 4.4, 4.4, 5.1], "900 K": [6.0, 6.0, 6.1, 7.0]}, "seebeck_mass_in_electron_masses": {"300 K": [3.8, 3.7, 3.6, 2.8], "600 K": [3.0, 3.0, 3.0, 2.7], "900 K": [2.8, 2.8, 2.8, 2.6]}, "highest_power_factor_over_relaxation_time_1e10_W_per_m_K2_s": {"300 K": 6.8, "600 K": 11, "900 K": 13}, "doping_at_that_power_factor_per_cm3": {"300 K": 3e+20, "600 K": 6e+20, "900 K": 9e+20}, "seebeck_coefficient_at_that_power_factor_microvolt_per_K": {"300 K": 172, "600 K": 178, "900 K": 190}, "gap_of_these_bands_eV": 5.27}, "ground_state": {"method": "r²SCAN+rVV10", "program": "dft", "energy_above_hull_meV_per_atom": 0, "magnetic_order": "none"}, "notes_on_the_results": {"notes": ["HSE06's levels were calculated at every k-point. A rough fit to them, from r²SCAN's bands, served only to choose the first of those k-points.", "The bands have a gap of 5.27 eV, against a gap of 4.49 eV in r²SCAN with spin–orbit coupling.", "Within 0.3 eV of their top, the valence bands have maxima at Γ (one valley), at Z (one valley, 0.19 eV lower) and at Z (one valley, 0.24 eV lower). Valleys with a barrier of under 15 meV between them count as one. Where two bands cross, the interpolation can make the crossing look like a valley.", "The sums count the calculated bands' states within 1.2 eV of the band edges, with BoltzTraP2's limit on the Fermi function's argument (fd._FD_XMAX) set to 60. For the second set, our script finds the mean squared velocity at each energy in bins of 0.005 meV, on up to eight randomly shifted k-meshes.", "BoltzTraP2 interpolated the bands from 192 k-points that symmetry leaves distinct, and misses further points near the edges by about 1 meV. The crystal's lattice planes lie up to 8.1 Å apart, so each k-point near a band edge was put on a line of 12 across the zone, at right angles to those planes. As a check, the sums were repeated with lines of half as many, and with a Fourier series that is smoother from one line to the next, each time with other random shifts. That changes the given tables of Seebeck coefficients and conductivities by 2% or less, with a coefficient's size taken as at least 86 μV/K and at most 500.", "The values without an axis are for grains of all orientations side by side. It can conduct under 5% as well along c as it does at best, so the coefficient there is of little use."]}, "run_times": {"this_property": ["r²SCAN single point, 2 runs (12 atoms): 7 s (36 k-points) and 8 s (108 k-points) on 4 vCPUs (AMD EPYC).", "r²SCAN single point with band energies (12 atoms, 36 k-points, bands at 65 k-points): 6 s on 16 vCPUs (AMD EPYC).", "r²SCAN single point with band energies (12 atoms, 36 k-points, bands at 17 k-points): 7 s on 4 vCPUs (AMD EPYC).", "r²SCAN+SOC single point with band energies, 7 runs (12 atoms, 36 k-points): from 5 s (bands at 6 k-points) to 24 s (bands at 52 k-points) on 16 vCPUs, summing to 86 s.", "Gaussian-process model of a hybrid's correction to the bands, 5 runs: 1 to 2 s each on 4 vCPUs (AMD EPYC), summing to 8 s.", "HSE06+SOC single point with band energies, 4 runs (12 atoms, 3×3×3 k-mesh, light settings): from 54 s to 2.3 min (both of those: bands at 12 k-points) on 16 vCPUs, summing to 6.5 min.", "HSE06+SOC single point with band energies, 2 runs (12 atoms, 3×3×3 k-mesh, light settings): 12 min (bands at 115 k-points) and 17 min (bands at 106 k-points) on 16 vCPUs (Intel Xeon).", "BoltzTraP2, band interpolation and Boltzmann transport, 3 runs (12 atoms, 15 bands): from 20 s to 23 s (both of those: 192 irreducible k-points) on 4 vCPUs (AMD EPYC), summing to 63 s.", "BoltzTraP2, band interpolation and search for valleys (12 atoms, 15 bands, 78 irreducible k-points): 3 s on 4 vCPUs (AMD EPYC).", "Together these used 9.9 vCPU-hours."]}}